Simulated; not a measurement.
{"formula": "La2MgIn", "space_group": "Fm-3m", "property": "plasma frequency and Fermi velocity", "method": {"name": "r²SCAN", "program": "The DFT code and BoltzTraP2 26.3.1", "known_error": "In our tests on 28 metals, its plasma frequencies missed the measured ones by 13% in the median and were mostly too high, most of all in the magnets Fe and FeSn, at 1.7 and 2.6 times the measured."}, "notes": ["BoltzTraP2 interpolated the bands from 72 irreducible k-points. The sums over the Fermi surface are at 300 K, without spin–orbit coupling. The plasma frequency is Drude's, unscreened. All electrons are taken to have one mean free path λ, which isn't calculated. Correlations that make electrons heavier are left out."], "structure": {"cell": {"a": 7.925}, "sites": [["La", "8c", 0.25, 0.25, 0.25], ["Mg", "4a", 0, 0, 0], ["In", "4b", 0.5, 0.5, 0.5]], "relaxed_in": "r²SCAN", "starting_structure": "a calculated one from the Open Quantum Materials Database"}, "values": {"plasma_frequency_eV": 2.27, "rms_fermi_velocity_1e5_m_per_s": 2.68, "resistivity_times_mean_free_path_1e-16_ohm_m2": 29.2}, "ground_state": {"method": "r²SCAN", "program": "dft", "energy_above_hull_meV_per_atom": 11, "magnetic_order": "none"}, "notes_on_the_results": {"notes": ["On their own k-mesh, these sums have 0.86 states per eV and atom at the Fermi level."]}, "run_times": {"this_property": ["r²SCAN single point with band energies, 3 runs (4 atoms, 7×7×7 k-mesh): from 6 s (bands at 35 k-points) to 17 s (bands at 320 k-points) on 4 vCPUs (AMD EPYC), summing to 34 s.", "BoltzTraP2, band interpolation and Boltzmann transport, 2 runs (4 atoms, 4 bands): 6 s (35 irreducible k-points) and 6 s (72 irreducible k-points) on 4 vCPUs (AMD EPYC).", "Together these used 3.1 vCPU-minutes."]}}